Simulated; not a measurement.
{"film": "amorphous InGaZnO₄ of low density (4.75 g/cm³)", "defect": "an oxygen vacancy", "method": "Plane-wave PAW DFT in VASP 6.6.1, with the potentials In_d, Ga_d_GW, Zn, O and H, at 450 eV, in a periodic amorphous cell of about 72 metal atoms, made self-consistent at the one k-point (¼, ¼, ¼). Each run begins with a rough one in PBEsol, which in a charged cell gives a BRMIX warning, as it starts from neutral atoms. Every run is a single point at a structure that r²SCAN relaxed in our DFT code, in a cell that a learned potential had quenched. A defect's structure is a minimum from a search about one site. It needn't be the lowest there, nor its charge the stable one. The cell has one defect for about 100 O, and a uniform background cancels any charge. Its O are matched to the perfect film's by the least movement, which also names any vacant site, and a distance from the defect is from the nearest of that site and its H. The O K edge is the absorption of X-rays by one O's 1s electron, in the dipole approximation, as the mean of three polarisations. The cell is made self-consistent, without spin, with a whole 1s electron or half of one taken from that O and from the cell, in the meta-GGA r²SCAN or LAK. With that density held, the empty levels are found at four special k-points. A line's energy is its level, plus the cost in total energy of the whole hole in the same functional, plus one constant for each method, which puts crystalline ZnO's highest peak at 537.6 eV, the median of seven published spectra, which span 1.1 eV. Lines are Gaussians, 1 eV wide at half height, and there are no vibrations or excitations of a second electron. Everything is for 528 to 548 eV. The edge is where the cross-section first reaches 0.25 Mb, the mean energy is weighted by it, and a peak is a maximum that stands out by 3% of the highest. An initial-state shift is the depth of r²SCAN's 1s level with no hole, less the mean in the perfect cell. For that, the levels of the half of the atoms that lie furthest from the defect are aligned with the perfect cell's. The O is the hydroxyl's, or at a vacancy the one within 4 Å whose level the vacancy changes most, up or down. It's compared with the O at the same site of the perfect film. A film's spectrum would be the mean over all its O. In, Ga and Zn count as bonded to O within 2.65, 2.35 and 2.5 Å, and to H within 2.45, 2.2 and 2.25, and H to O within 1.3.", "film's_making": "The film is modelled by 8 cubic, periodic and stoichiometric cells of 168 atoms, with no surface and no hydrogen of their own. A learned potential cooled each from a melt, at 10 K/ps from 1,900 to 700 K, in a swollen box that it then released, which left it less dense, with wider voids. r²SCAN relaxed the cells to zero pressure, though a cube keeps a shear stress of about 1 GPa, and aged them: it put a vacancy (neutral, and +2) or a proton at each O, or a hydride beside each metal atom, relaxed, undid that and relaxed again, and kept any form that was over 0.04 eV lower with no O–O or metal–metal bond. A wider search can still find lower ones. A sputtered or ALD film isn't made so, and its structure may differ.", "known_errors": "At three sites in r²SCAN with a whole hole, a 3×3×3 mesh in place of the four k-points changed the cross-section by 1% on average, and moved the edge and peaks by at most 0.1 eV, though a faint peak can come or go. No larger cell was tried, and no second code has repeated a spectrum.", "lab_check": "Six measured peaks of crystalline β-Ga₂O₃, In₂O₃ and Mg(OH)₂ were compared with our nearest ones. On the scale that we had fixed beforehand, from the highest peaks of ZnO and MgO, r²SCAN's with a whole hole were 1.0 eV off on average, or 30% of the peaks' spacing, which misses our bar of 15%. That matched different peaks of MgO, so after seeing the spectra we set the scale here on ZnO alone. On it the miss is 0.5 eV (15%) with a whole hole in either functional, which is no fresh test. Half a hole does as well on the oxides, but gives no separate first peak in the hydroxide. The heights weren't checked, and we found no measured spectrum of a film like these or of a defect.", "series": "O K edges: oxygen vacancies in amorphous InGaZnO₄ of low density (4.75 g/cm³)", "cell": {"name": "cell 7, site 130", "atoms_with_no_defect": "In24 Ga24 Zn24 O96", "side_Å": 13.74, "film's_density_g/cm³": 4.75}, "charge": "0", "metals_about_the_vacant_site_in_the_perfect_film": "In2Ga", "atoms_within_4_Å_of_the_defect_or_described_below,_by_their_numbers_in_this_cell,_xyz_in_Å": "the vacant site: 0.00 0.00 0.00; Ga 39: -0.29 -0.90 1.07; In 20: 0.08 -0.59 -1.92; In 18: 0.89 1.84 0.10; O 120: 1.59 -1.71 0.88; O 112: 0.60 1.50 -1.96; O 87: -2.16 0.35 1.39; O 129: 2.58 1.02 1.07; O 85: -1.26 -2.46 1.30; Ga 45: -1.50 1.97 1.82; O 119: 0.19 -0.81 2.98; Zn 61: 2.14 -0.46 2.25; O 140: 0.17 1.93 2.59; O 107: -1.78 -1.65 -2.16; O 158: -1.00 3.09 0.39; O 139: 0.99 -2.55 -2.00; Ga 34: -3.87 0.30 0.65", "about_this_form": ["A wider search in r²SCAN has since found a lower form at this site and charge."], "O": "atom 87", "is": "the most changed O within 4 Å", "neighbours_(and_how_many_O_each_metal_has)": "Ga at 1.80 Å (4 O), Ga at 1.86 Å (4 O), Ga at 2.27 Å (4 O)", "from_the_defect_Å": 2.59, "in_the_perfect_film": "Ga at 1.84 Å (4 O), Ga at 1.89 Å (4 O), Ga at 1.92 Å (4 O)", "moved_from_there_Å": 0.31, "initial-state_shift_in_r²SCAN_eV": -0.03, "of_which_the_change_from_the_perfect_film_eV": -0.79, "absorption_in_the_perfect_film": {"cross-section_in_Mb_at_every_0.5_eV_from_528_eV": {"r²SCAN, whole hole": "0.00 0.00 0.00 0.00 0.00 0.00 0.00 0.01 0.05 0.12 0.28 0.48 0.65 0.84 1.11 1.27 1.29 1.27 1.19 1.10 0.98 0.85 0.70 0.59 0.51 0.48 0.43 0.39 0.36 0.33 0.34 0.34 0.34 0.34 0.32 0.29 0.27 0.27 0.28 0.31 0.34", "r²SCAN, half a hole": "0.00 0.00 0.00 0.00 0.00 0.00 0.01 0.02 0.06 0.14 0.24 0.33 0.43 0.59 0.80 1.03 1.23 1.29 1.30 1.35 1.46 1.33 1.06 0.90 0.81 0.71 0.61 0.54 0.46 0.45 0.44 0.44 0.44 0.41 0.37 0.33 0.32 0.32 0.33 0.35 0.38", "LAK, whole hole": "0.00 0.00 0.00 0.00 0.00 0.00 0.00 0.02 0.05 0.13 0.29 0.46 0.63 0.82 1.10 1.27 1.31 1.28 1.19 1.05 0.88 0.77 0.65 0.56 0.50 0.47 0.42 0.37 0.33 0.32 0.33 0.33 0.33 0.33 0.32 0.28 0.26 0.26 0.28 0.31 0.33"}, "peaks_in_eV_(and_Mb)": {"r²SCAN, whole hole": "536.1 (1.29)", "r²SCAN, half a hole": "538.0 (1.46)", "LAK, whole hole": "536.1 (1.31)"}, "edge_eV": {"r²SCAN, whole hole": 532.92, "r²SCAN, half a hole": 533.07, "LAK, whole hole": 532.88}, "mean_energy_eV": {"r²SCAN, whole hole": 538.58, "r²SCAN, half a hole": 539.12, "LAK, whole hole": 538.55}}, "absorption_with_the_defect": {"cross-section_in_Mb_at_every_0.5_eV_from_528_eV": {"r²SCAN, whole hole": "0.00 0.00 0.00 0.00 0.00 0.03 0.11 0.24 0.38 0.46 0.57 0.76 0.89 0.92 0.83 0.78 0.80 0.82 0.88 0.92 0.88 0.83 0.79 0.66 0.52 0.45 0.46 0.45 0.40 0.36 0.34 0.34 0.31 0.28 0.26 0.26 0.26 0.25 0.28 0.31 0.35", "r²SCAN, half a hole": "0.00 0.00 0.00 0.00 0.02 0.08 0.14 0.24 0.31 0.35 0.52 0.74 0.85 0.86 0.83 0.80 0.81 0.92 1.07 1.13 1.11 1.09 1.05 0.91 0.76 0.68 0.64 0.58 0.51 0.48 0.45 0.41 0.36 0.32 0.32 0.30 0.29 0.31 0.33 0.37 0.38", "LAK, whole hole": "0.00 0.00 0.00 0.00 0.00 0.04 0.13 0.26 0.37 0.44 0.58 0.76 0.89 0.89 0.83 0.78 0.79 0.82 0.86 0.86 0.83 0.80 0.73 0.62 0.50 0.44 0.45 0.43 0.38 0.35 0.34 0.34 0.31 0.27 0.25 0.26 0.24 0.25 0.28 0.31 0.34"}, "peaks_in_eV_(and_Mb)": {"r²SCAN, whole hole": "534.3 (0.93), 537.5 (0.92)", "r²SCAN, half a hole": "534.2 (0.86), 537.5 (1.13)", "LAK, whole hole": "534.2 (0.91), 537.2 (0.86)"}, "edge_eV": {"r²SCAN, whole hole": 531.54, "r²SCAN, half a hole": 531.56, "LAK, whole hole": 531.47}, "mean_energy_eV": {"r²SCAN, whole hole": 538.22, "r²SCAN, half a hole": 538.59, "LAK, whole hole": 538.18}}, "change_from_the_perfect_film_eV": {"edge": {"r²SCAN, whole hole": -1.38, "r²SCAN, half a hole": -1.51, "LAK, whole hole": -1.41}, "mean energy": {"r²SCAN, whole hole": -0.36, "r²SCAN, half a hole": -0.53, "LAK, whole hole": -0.37}}, "run_times": ["r²SCAN ground state, with core levels and field gradients, in VASP, 2 runs (167 to 168 atoms): 772 to 931 s each on 16 vCPUs (AMD EPYC).", "r²SCAN single point with a core hole, and its absorption at that density, in VASP, 2 runs (167 to 168 atoms): 2,774 to 2,841 s each on 16 vCPUs (AMD EPYC).", "r²SCAN single point with half a core hole, and its absorption at that density, in VASP, 2 runs (167 to 168 atoms): 2,712 to 3,092 s each on 16 vCPUs (AMD EPYC).", "LAK single point with a core hole, and its absorption at that density, in VASP, 2 runs (167 to 168 atoms): 2,696 to 3,211 s each on 16 vCPUs (AMD EPYC, Intel Xeon).", "LAK ground state, with core levels and field gradients, in VASP, 2 runs (167 to 168 atoms): 912 to 1,372 s each on 16 vCPUs (AMD EPYC, Intel Xeon)."]}